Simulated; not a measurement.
{"formula": "BaSrVF6", "space_group": "P-31c", "property": "magnetic ground state among collinear orders", "method": {"name": "r²SCAN+U (U = 1 eV on V)", "program": "dft", "known_error": "On oxides and halides with a U in our tests, it told rightly whether a magnet has a net moment or is an antiferromagnet in 158 of 184, missed measured ordered moments by 0.3 μB on average, and gave an order to 10 of 11 that really have none. Its competing phases and elements may have used any of our builds. Put on one zero, their energies agreed within 0.13 meV per atom in nine of ten, but about one magnetic run in fifty ended in another state."}, "notes": ["The moments are spins alone, and a site's is that within a sphere whose radius is about 0.4 of its atom's shortest bond.", "In our tests on five chlorides and bromides, the gap in r²SCAN with a U was up to 1.5 eV too narrow. We have tested no fluoride, whose gap may be several eV too narrow."], "caution": "Some of these results are doubtful; see the notes after them.", "values": {"magnetic_order": "ferromagnetic", "kind_of_order_is_decided_in_this_method": false, "net_moment_μB_per_formula_unit": 3.0, "magnetisation_T": 0.21, "site_moments_μB": {"V": 2.28}}, "structure": {"cell": {"a": 5.943, "c": 10.785}, "sites": [["Ba", "2b", 0, 0, 0], ["Sr", "2c", "1/3", "2/3", 0.25], ["V", "2d", "2/3", "1/3", 0.25], ["F", "12i", 0.0394, 0.3748, 0.6416]], "relaxed_in": "r²SCAN+U (U = 1 eV on V)", "starting_structure": "a calculated one from the Alexandria database"}, "ground_state": {"method": "r²SCAN+U", "program": "dft", "energy_above_hull_meV_per_atom": 101}, "notes_on_the_results": {"notes": ["The lowest orders that were compared lie within 1 meV per magnetic atom of each other, so in this method the crystal would order only below about 10 K, if at all, unless other pairs of spins couple more strongly.", "The magnetic order is undecided, since the lowest states are too close to rank with confidence. One of them has opposed spins and no net moment, and the values are for another.", "This is the lowest state found from seven collinear starts. The gap depends on the order: in r²SCAN+U and on the same k-points, another state, with opposed spins and no net moment, has a gap that is 0.09 eV wider."]}}